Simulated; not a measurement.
{"formula": "TiNbCu4", "space_group": "Immm", "property": "orbital make-up of the electronic states", "method": {"name": "r²SCAN, with Löwdin's projections of the states", "program": "our DFT code", "known_error": "In our tests on 61 crystals, our DFT code and VASP agreed within 0.05 eV on a centre and 1 point on a share nine times in ten, but another choice of orbitals often changes a share by 10 to 60% of itself, and typically moves a centre by 0.1 eV, or by 0.3 for an early metal's d and 0.7 for a metal's p."}, "notes": ["Our DFT code projects the states on free atoms' orbitals, made orthogonal by Löwdin's method, and our own script averages over energy, so counts and shares are approximate.", "A shell's centre is the mean energy of the middle 80% of its filled states, over all its element's atoms, and its marks are the means around their 10% and 90% points. Its count includes its share of the bonds, so a formally empty shell has one too.", "Energies are from the Fermi level, and states are counted down to −12 eV, or −17 for Ti 3d and Nb 4d. A shell may have gaps between its marks, so its centre is a mean and needn't be a level. Weight in a distant band can pull a mark far out, and the centre too.", "Densities of states are of both spins, and are converged to about 5%, except beside narrow peaks and in dips. Those at the Fermi level are averaged over about 0.1 eV, so beside a steep edge they take in its tail.", "The rest of the states lies in shells that aren't named, such as most elements' outer s, or in no orbital, as between the atoms. Most metals' empty p shells aren't projected on, so their neighbours' counts and shares take in part of that weight."], "structure": {"cell": {"a": 4.245, "b": 5.078, "c": 7.363}, "sites": [["Ti", "2a", 0, 0, 0], ["Nb", "2d", 0.5, 0, 0.5], ["Cu", "8l", 0, 0.2507, 0.3333]], "relaxed_in": "r²SCAN", "starting_structure": "a calculated one from the Alexandria database"}, "values": {"filled_shells": {"Ti 3d": {"electrons_per_atom": 3.0, "centre_eV": -1.75, "lower_mark_eV": -4.7, "upper_mark_eV": -0.3}, "Nb 4d": {"electrons_per_atom": 4.6, "centre_eV": -2.29, "lower_mark_eV": -5.1, "upper_mark_eV": -0.4}, "Cu 3d": {"electrons_per_atom": 9.7, "centre_eV": -3.31, "lower_mark_eV": -4.4, "upper_mark_eV": -2.1}}, "states_at_the_fermi_level_per_eV_per_atom": 0.4, "mean_states_per_eV_per_atom_in_ranges_from_the_fermi_level": {"−1.5 to 0 eV": 0.73, "−0.3 to 0 eV": 0.54, "0 to 0.3 eV": 0.33, "0 to 1.5 eV": 0.51}, "shares_at_the_fermi_level_percent": {"Ti 3d": 36, "Nb 4d": 34, "Cu 3d": 14, "the rest": 17}, "states_at_the_fermi_level_per_eV_per_atom_of_its_element": {"Ti 3d": 0.86, "Nb 4d": 0.81, "Cu 3d": 0.085}}, "ground_state": {"method": "r²SCAN", "program": "our DFT code", "energy_above_hull_meV_per_atom": 5, "magnetic_order": "none"}, "notes_on_the_results": {"notes": ["Within 1.5 eV of the Fermi level the density of states, per eV and atom and averaged over about 0.1 eV, is highest (1.25) at the upper end of that range. Within 1.5 eV of the Fermi level it is lowest (0.27) at +0.35 eV."]}, "run_times": {"this_property": ["Our DFT code, r²SCAN single point with density of states (6 atoms, 11×11×11 k-mesh, 20×20×20 k-mesh for the density of states): 31 s on 16 vCPUs (AMD EPYC)."]}}